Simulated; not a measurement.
{"formula": "NiSbS", "space_group": "Pmn2_1", "property": "Bader charges", "method": {"name": "r²SCAN, with Bader's analysis of the density", "program": "our DFT code", "known_error": "In our tests on over 100 crystals, our DFT code's and VASP's mean charges of an element differed by 0.01 e in the median, and by about 0.3 e at most, in perchlorates, where our DFT code's match a calculation with all the electrons."}, "notes": ["A Bader charge is not an oxidation state: in a salt it's usually smaller, and in an alloy it also counts how the atoms share the space.", "Our own script averages the atoms' charges, and gives any maximum of the density on a bond between two like atoms of a non-metal or metalloid to those atoms.", "Electrons between the atoms, as in an electride, count as an atom's unless the density has a maximum there.", "The values leave out spin–orbit coupling."], "caution": "The crystal's structure or ground state is in some doubt; see the notes after the results.", "values": {"mean_charges_e": {"Ni": 0.2, "Sb": 0.56, "S": -0.77}, "mean_basin_volumes_Å3": {"Ni": 12.0, "Sb": 21.9, "S": 20.4}}, "structure": {"cell": {"a": 3.7, "b": 4.934, "c": 5.945}, "sites": [["Ni", "2a", 0, 0.2185, 0], ["Sb", "2a", 0, 0.4591, 0.3774], ["S", "2a", 0, 0.0453, 0.6334]], "relaxed_in": "r²SCAN", "starting_structure": "a calculated one from the Alexandria database"}, "ground_state": {"method": "r²SCAN", "program": "our DFT code", "energy_above_hull_meV_per_atom": 7, "magnetic_order": "ferromagnetic"}, "notes_on_the_results": {"notes": ["The remaining notes are on the crystal's structure and ground state.", "The crystal lies 7 meV per atom above another structure of this formula, a measured one (COD 9012259) in space group P2_13.", "DFT often gives a metal weak moments that the real one lacks, so this one's may not be real."]}, "run_times": {"this_property": ["Our DFT code, r²SCAN single point with Bader charges (6 atoms, 864 k-points, spin-polarised): 2.6 min on 4 vCPUs (AMD EPYC)."]}}